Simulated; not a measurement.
{"formula": "Ca3Rh2Bi4", "space_group": "C2/m", "property": "relaxed structure and formation energy", "method": {"name": "r²SCAN+rVV10", "program": "dft"}, "notes": ["A learned potential took the relaxation's first steps, and DFT finished it. No distortion of lower symmetry was looked for, except any that an order of spins or orbitals brings, so the crystal may be unstable against one.", "The values with spin–orbit coupling rest on a further run, with no atom moved. All the others leave it out. In our tests on four compounds of Pb, formation energies lay 0.12 eV per atom below measured enthalpies on average without the coupling, and 0.03 below with it.", "The hull is built from a list of measured and predicted phases of these elements, in the same method. Most of those were relaxed by a learned potential and then loosely by DFT, which in a few left the potential's cell as it was.", "In our tests the cohesive energies of 22 transition metals missed by 0.4 eV per atom on average, and a compound carries its elements' errors in proportion.", "Without spin–orbit coupling, which lowers free atoms of Tl, Pb, Bi and Po, the cohesive energy is too high.", "The states at the Fermi level are averaged over about 0.1 eV.", "A label such as Ca1 counts that element's sites, in the structure's order.", "The formation energy is relative to fcc Ca, fcc Rh and rhombohedral Bi.", "Our list of phases has no other structure of this formula, so none was compared."], "structure": {"cell": {"a": 11.477, "b": 4.711, "c": 9.125, "beta": 105.83}, "sites": [["Ca", "2a", 0, 0, 0], ["Ca", "4i", 0.3713, 0, 0.3092], ["Rh", "4i", 0.2991, 0, 0.6007], ["Bi", "4i", 0.087, 0, 0.3801], ["Bi", "4i", 0.2994, 0, 0.9039]], "relaxed_in": "r²SCAN+rVV10", "before_relaxation": {"source": "a calculated one from the Alexandria database", "space_group": "C2/m", "cell": {"a": 11.518, "b": 4.772, "c": 9.24, "beta": 103.97}, "sites": [["Ca", "2a", 0, 0, 0], ["Ca", "4i", 0.3734, 0, 0.3097], ["Rh", "4i", 0.2962, 0, 0.5986], ["Bi", "4i", 0.0883, 0, 0.3789], ["Bi", "4i", 0.2995, 0, 0.9027]]}}, "values": {"formation_energy_eV_per_atom": -0.634, "energy_above_hull_meV_per_atom": 72, "cohesive_energy_eV_per_atom": 3.8, "band_gap_eV": 0.0, "states_at_fermi_level_per_eV_per_atom": 0.43, "unenhanced_sommerfeld_coefficient_mJ_per_K2_per_mol_of_atoms": 1.02, "density_g_per_cm3": 8.13, "volume_Å3_per_atom": 26.37, "magnetic_order": "none", "formation_energy_with_spin_orbit_eV_per_atom": -0.603, "band_gap_with_spin_orbit_eV": 0.0, "states_at_fermi_level_with_spin_orbit_per_eV_per_atom": 0.49, "dimensions_of_bonding": 3, "is_polar": false, "nearest_neighbours_Å": {"Rh–Bi": 2.68, "Ca–Rh": 2.99, "Ca–Bi": 3.24}, "neighbours": {"Ca1": "8 Bi (4 at 3.24, 2 at 3.34 and 2 at 3.77 Å)", "Ca2": "4 Rh (1 at 2.99, 2 at 3.31 and 1 at 3.64 Å) and 8 Bi at 3.33 to 3.62 Å", "Rh": "4 Bi (2 at 2.68, 1 at 2.70 and 1 at 2.77 Å), 4 Ca (1 at 2.99, 2 at 3.31 and 1 at 3.64 Å) and 2 Rh at 3.01 Å", "Bi1": "3 Rh (2 at 2.68 and 1 at 2.70 Å), 6 Ca at 3.34 to 3.62 Å and 1 Bi at 3.34 Å", "Bi2": "1 Rh at 2.77 Å, 6 Ca at 3.24 to 3.77 Å and 2 Bi at 3.32 Å"}, "shortest_distances_of_other_pairs_Å": {"Ca–Ca": 3.9}, "lowest_mixture_of_other_formulas": [{"formula": "Ca4Rh7Bi6", "space_group": "Im-3m", "share_of_atoms": 0.443, "formation_energy_eV_per_atom": -0.564, "structure_is_from": "Alexandria"}, {"formula": "Ca11Bi10", "space_group": "I4/mmm", "share_of_atoms": 0.438, "formation_energy_eV_per_atom": -0.98, "structure_is_from": "the Materials Project"}, {"formula": "RhBi2", "space_group": "P2_1/c", "share_of_atoms": 0.12, "formation_energy_eV_per_atom": -0.232, "structure_is_from": "the Materials Project"}], "energy_above_that_mixture_meV_per_atom": 72}, "notes_on_the_results": {"notes": ["No lower state came from starting with parallel or opposed spins."], "on_the_method": {"known_error": "On compounds with a large volume per atom in our tests, it missed measured formation enthalpies by 0.06 eV per atom and volumes by 1.7% on average. Its competing phases and elements may have used any of our builds. Put on one zero, their energies agreed within 0.13 meV per atom in nine of ten, but about one magnetic run in fifty ended in another state."}}, "run_times": {"relaxation_and_ground_state": ["The learned potential PET-MAD, first guess at the structure, which DFT may not use (9 atoms): 17 s on 4 vCPUs (AMD EPYC).", "r²SCAN+rVV10 single point, 3 runs (9 atoms): from 15 s (162 k-points, light settings) to 20 s (50 k-points, spin-polarised) on 4 vCPUs (AMD EPYC), summing to 50 s.", "r²SCAN+rVV10 single point, 9 runs: from 7 s (9 atoms, 192 k-points, light settings) to 20 s (18 atoms, 96 k-points, spin-polarised, light settings) on 16 vCPUs, summing to 2.1 min.", "r²SCAN+rVV10 relaxation (9 atoms, 180 k-points, 7 steps): 14 s on 16 vCPUs (AMD EPYC).", "r²SCAN+rVV10 single point with band energies (9 atoms, 200 k-points, bands at 282 k-points): 16 s on 16 vCPUs (AMD EPYC).", "r²SCAN+rVV10 single point with density of states (9 atoms, 100 k-points, 800-point k-mesh for the density of states): 16 s on 16 vCPUs (AMD EPYC).", "r²SCAN+rVV10+SOC single point with density of states (9 atoms, 100 k-points, 800-point k-mesh for the density of states): 51 s on 16 vCPUs (AMD EPYC).", "Together these used 63 vCPU-minutes."]}}